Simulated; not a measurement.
{"formula": "SrSiTeO6", "space_group": "P312", "property": "spin–orbit splittings at the band edges", "method": {"name": "r²SCAN with spin–orbit coupling", "program": "dft", "known_error": "In our tests on 11 semiconductors with no atom heavier than tellurium, r²SCAN's split-off energies were typically 5% under the measured ones (in Carrier and Wei, arXiv:cond-mat/0403409), while its gaps are usually too narrow, and its spin splittings have had only one test against measurement (Sakano et al., arXiv:1205.3005)."}, "notes": ["The bands, and so the gap, were made self-consistent with spin–orbit coupling, with no atom moved.", "Coordinates of k are in the reciprocal axes of the conventional cell.", "The remaining notes are on the crystal's structure and ground state.", "The gap in r²SCAN is typically 20 to 30% too narrow, by our tests."], "structure": {"cell": {"a": 4.952, "c": 5.44}, "sites": [["Sr", "1a", 0, 0, 0], ["Si", "1d", "1/3", "2/3", 0.5], ["Te", "1f", "2/3", "1/3", 0.5], ["O", "6l", 0.0187, 0.3912, 0.6915]], "relaxed_in": "r²SCAN", "starting_structure": "a calculated one, made by putting other elements into a structure from the Materials Project or the Crystallography Open Database and relaxing it with the learned potential PET-OMat"}, "values": {"r²SCAN_gap_without_the_coupling_eV": 4.27, "r²SCAN_gap_with_the_coupling_eV": 4.27, "valence_top_at": "near k = (0.67, −0.33, 0.25)", "conduction_bottom_at": "Γ", "valence_spin_splitting_meV": 3, "conduction_spin_splitting_meV": 0, "conduction_spin_splitting_coefficient_α_eV_Å": "under 0.05"}, "ground_state": {"method": "r²SCAN", "program": "dft", "energy_above_hull_meV_per_atom": 9, "magnetic_order": "none"}, "notes_on_the_results": {"notes": ["Without the coupling, neither edge is a threefold level that lies clear of the other bands, so no split-off energy is given.", "Spins at the valence edge: the band's two branches lie 3.3 meV apart. The edge is a valley away from the k-points at which time reversal makes them meet, so it has no linear coefficient.", "Spins at the conduction edge: the band's two branches lie within 1 meV of each other. Near Γ they have no splitting that is linear in k, or one with a coefficient under 0.05 eV Å."]}, "run_times": {"this_property": ["r²SCAN+SOC single point with band energies (9 atoms, 81 k-points, with a search for the band edges over many further k-points): 15 s on 16 vCPUs (AMD EPYC)."]}}